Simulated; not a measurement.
{"formula": "AgVF6", "space_group": "P4_2/mcm", "property": "lattice thermal conductivity", "of": {"temperature_K": 300}, "method": {"name": "harmonic phonons by finite displacements in r²SCAN", "program": "Our DFT code for the forces and phonopy 4.13 for the interpolation, with our own scripts for the force constants and sums", "known_error": "In our tests of r²SCAN, 11 of 136 crystals with a measured structure had an imaginary mode, and in 7 crystals whose lowest mode was at 20i to 73i cm⁻¹, VASP's lay within 9 cm⁻¹ of it."}, "notes": ["The remaining notes are on the crystal's structure and ground state.", "r²SCAN puts Cu's and Ag's filled d levels too high, so such a compound's gap is typically 1 to 2 eV too narrow, and can close."], "caution": "Some of these results are doubtful; see the notes after them.", "structure": {"cell": {"a": 4.79, "c": 9.139}, "sites": [["Ag", "2b", 0, 0, 0.25], ["V", "2c", 0.5, 0.5, 0], ["F", "4i", 0.236, 0.236, 0], ["F", "8o", 0.3128, 0.3128, 0.3624]], "relaxed_in": "r²SCAN", "starting_structure": "a guess, made by putting other elements into another crystal's structure, and relaxing or resizing it with learned potentials"}, "values": {"conductivity_W_per_m_K": null}, "ground_state": {"method": "r²SCAN", "program": "our DFT code", "energy_above_hull_meV_per_atom": 7, "magnetic_order": "none"}, "notes_on_the_results": {"notes": ["No conductivity was calculated, since the Boltzmann equation needs every phonon to be real.", "There are imaginary modes at 6 of the 6 wavevectors that were calculated. The lowest calculated mode is 50i cm⁻¹ at M. It has 98% of its kinetic energy on F. F moves furthest. So the crystal would distort at 0 K, unless zero-point motion prevents it. Heat can make such a structure stable, which harmonic phonons can't show.", "The remaining notes are on the crystal's structure and ground state.", "The crystal lies 7 meV per atom above another structure of this formula, one from Alexandria in space group R-3."]}, "run_times": {"this_property": ["Our DFT code, r²SCAN single point (16 atoms, 128 k-points): 12 s on 4 vCPUs (Intel Xeon).", "Our DFT code, r²SCAN single point, 38 runs: from 9 s (16 atoms, 128 k-points) to 72 s (32 atoms, 64 k-points) on 16 vCPUs, summing to 20 min.", "Our DFT code, r²SCAN DFPT permittivity and Born charges with their ground state (16 atoms, 100 k-points, further k-points of its own for the field's response): 13 s on 16 vCPUs (AMD EPYC).", "phonopy, phonon spectrum and thermal properties from given force constants (16 atoms): 3 s on 4 vCPUs (AMD EPYC).", "phonopy, phonon density of states from given force constants (16 atoms): 2 s on 4 vCPUs (AMD EPYC).", "Together these used 5.4 vCPU-hours."]}}